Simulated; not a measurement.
{"formula": "CoCrO4", "space_group": "Pnma", "property": "effective masses", "method": {"name": "r²SCAN+U without spin–orbit coupling or phonons, as the bare bands' conductivity masses, averaged over each edge's carriers at 300 K", "program": "The DFT code and BoltzTraP2 26.3.1"}, "notes": ["A carrier's mass is the harmonic mean over directions.", "The distance to the next band is the least at one k-point, among the states within 0.1 eV of the edge.", "The moments are held in their order, which a real crystal may have lost at 300 K. Another order, even of nearly the same energy, can halve or double a heavy mass.", "Values are capped at 50 mₑ. A heavier mass is only rough, and the interpolation's noise can make it far too light.", "These masses can depend strongly on the U, and with the same U two codes differed by a quarter in one of our tests. Real carriers in such a crystal may hop as small polarons, which are left out.", "Coordinates of k are in the reciprocal axes of the conventional cell.", "The remaining notes are on the crystal's structure and ground state.", "In our tests on oxides, the gap in r²SCAN with a U missed measured ones by 0.5 eV on average, and was about as often too wide as too narrow.", "r²SCAN+U can choose the wrong magnetic order, or give one to a crystal that really has none."], "caution": "Some of these results are doubtful; see the notes after them.", "structure": {"cell": {"a": 10.203, "b": 5.98, "c": 4.904}, "sites": [["Co", "4c", 0.2227, 0.25, 0.0653], ["Cr", "4c", 0.4088, 0.25, 0.6271], ["O", "4c", 0.0668, 0.25, 0.8202], ["O", "4c", 0.384, 0.25, 0.3023], ["O", "8d", 0.1651, 0.5297, 0.2697]], "relaxed_in": "r²SCAN+U (U = 2.3 eV on Co and 1 eV on Cr)", "starting_structure": "a calculated one from the Materials Project"}, "values": {"electron_mass_mₑ": 4.3, "electron_masses_by_direction_mₑ": {"along b": 2.0, "along c": 5.2, "along a": "over 50"}, "electron_density_of_states_mass_mₑ": 5.2, "effective_density_of_conduction_states_at_300_K_per_cm3": 3e+20, "conduction_bottom_at": "zone-boundary point k = (0.5, 0, 0.5)", "distance_to_the_next_conduction_band_of_its_spin_eV": 0.03, "hole_mass_mₑ": 3.3, "hole_masses_by_direction_mₑ": {"along b": 1.6, "along c": 3.9, "along a": "over 50"}, "hole_density_of_states_mass_mₑ": 4.7, "effective_density_of_valence_states_at_300_K_per_cm3": 2.5e+20, "valence_top_at": "zone-boundary point k = (0.5, 0, 0)", "distance_to_the_next_valence_band_of_its_spin_eV": 0.06}, "ground_state": {"method": "r²SCAN+U", "program": "dft", "energy_above_hull_meV_per_atom": 63, "magnetic_order": "antiferromagnetic"}, "notes_on_the_results": {"notes": ["Electrons, whose edge lies at the zone-boundary point k = (0.5, 0, 0.5): 1.98 mₑ along b, 5.25 along c and 120 along a, with a harmonic mean of 4.26. Their density-of-states mass, with all bands and valleys, is 5.20 mₑ. At the edge's own wavevector, the next band of its spin lies 0.15 eV higher. Among the states within 0.1 eV of the edge, that vertical distance falls to about 0.03 eV.", "Holes, whose edge lies at the zone-boundary point k = (0.5, 0, 0): 1.57 mₑ along b, 3.91 along c and 190 along a, with a harmonic mean of 3.35. Their density-of-states mass, with all bands and valleys, is 4.69 mₑ. At the edge's own wavevector, the next band of its spin lies 0.10 eV lower. Among the states within 0.1 eV of the edge, that vertical distance falls to about 0.06 eV.", "The remaining notes are on the crystal's structure and ground state.", "The crystal lies 63 meV per atom above another structure of this formula, a measured one (COD 1008104) in space group Cmcm."], "on_the_method": {"known_error": "We have no test on magnets or on bands as narrow as its electrons' and holes', whose masses depend strongly on the functional and the U, and whose real carriers often hop as small polarons."}}, "run_times": {"this_property": ["r²SCAN+U single point with band energies, 6 runs (24 atoms, 140 k-points, spin-polarised): from 19 s (bands at 1 k-point) to 68 s (bands at 320 k-points) on 16 vCPUs (AMD EPYC), summing to 4.7 min.", "BoltzTraP2, band interpolation and Boltzmann transport (24 atoms, 18 bands, 548 irreducible k-points): 9 s on 4 vCPUs (AMD EPYC).", "Together these used 76 vCPU-minutes."]}}